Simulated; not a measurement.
{"material": "anatase TiO₂ with 2 La for Ti and 2 Cl for O in 8 formula units, in the lowest arrangement found, stress-free", "wanted": "its permittivity, soft modes and gap, as a capacitor's dielectric", "series": ["anatase TiO₂ with 2 La for Ti in 8 formula units, made neutral, in the lowest arrangement found, stress-free: what makes it neutral changes", "anatase TiO₂ with 2 M for Ti and 2 Cl for O in 8 formula units, in the lowest arrangement found, stress-free: M changes", "anatase TiO₂ with n times 1 La for Ti and 1 Cl for O, in the lowest arrangement found, stress-free: the share changes"], "method": "Plane-wave PAW DFT in VASP 6.6.1 (a patched build, r10), at 0 K and without spin, in a neutral periodic cell, Ti₆La₂O₁₄Cl₂. It has a cutoff of 600 eV, mostly the GW potentials, a correction for Pulay stress, and 8 k-points, moved a quarter of a step off Γ. The learned potential PET-MAD relaxed all 90 distinct arrangements of the added and missing atoms. It then searched for distortions from 222 shaken starts, and PBEsol relaxed its lowest 4 minima and went on from the lowest. The arrangements had two searches, of which the second and longer favoured symmetric ones, and replaced the first only if PBEsol put it 3 meV per formula unit lower. Each functional relaxed the atoms and the lattice itself, and went on downhill wherever a vibration at Γ was unstable, alone or with a strain, whose stiffness was taken from the learned potential. So only distortions with this cell's period were tried. Force constants are by central differences: along all 69 directions in PBEsol, and along the soft and polar ones (18 in r²SCAN+rVV10 and 17 in the LDA) in the others, with PBEsol's between the rest. Optical permittivities and Born charges are by perturbation theory, which VASP doesn't have for meta-GGAs. So each permittivity that is labelled r²SCAN+rVV10 has that functional's structure and forces, but PBEsol's optical part and Born charges on that structure. For fields of 1 MV/cm, the atoms are relaxed at fixed strain under the field's forces on their zero-field Born charges, with the symmetry that the field leaves. Gaps are on a finer mesh through Γ. A hybrid's is for the r²SCAN+rVV10 structure, as PBEsol's gap there plus the hybrid's change from it on a coarse mesh. The dielectric-dependent hybrid is PBE0 with its share of exact exchange set to 1 over PBEsol's mean optical permittivity there.", "definitions": "Permittivities are relative and at fixed strain, for one domain with classical ions at 0 K, and have no part from moving walls, hopping defects or carriers. a, b and c are the conventional axes of the ideal anatase structure, as this cell deforms them. Where it shears them, values along a, b and c are along the three perpendicular directions that lie nearest to them. A mean is a third of the trace. A numerical range is for every force constant being 0.1 eV/Å² stiffer or softer, and a permittivity is given as over a value where a direction that carries a dipole is too flat to resolve. The permittivity between two fields is the change in electric displacement over the change in field, each applied to the relaxed cell. An axis's soft mode is the lowest transverse vibration that gives at least a tenth of the ions' permittivity along it, or else the one that gives most. Where several give about a tenth, a slight change in the forces can change which that is. A negative frequency is an imaginary one. A polar distortion is one that allows a polarisation which the ions on their ideal sites wouldn't, and may be only a dopant's off-centring. Shifts are from the nearest ideal sites, less the anions' mean shift. Their polarisation has no part from the electrons, and includes that of the atoms that move around a dopant or vacancy, which isn't ferroelectricity. Space groups hold within 0.012 Å, and coordinations are Hoppe's effective ones. A cell's framework is the bonds of the cations on Ti's sites, up to 1.3 times each one's mean length. The cell counts as its phase while it keeps most of the ideal framework's bonds, gains few others, and keeps roughly its shape, so it may be tilted, distorted, or rebuilt around a dopant.", "known_errors": ["Against measurements, where the first method is judged by marks that were set beforehand. In these checks alone, a cell with any polar distortion counts as having a 1/ε of 0, since none of the measured crystals is ferroelectric.", "1/ε of rutile, anatase, SnO₂ and GeO₂ at room temperature, in r²SCAN+rVV10, PBEsol and the LDA: 7 values are off by a mean 27%, 31% and 21%, or with signs −23%, −31% and −19% (mark 20%). That misses.", "1/ε of rutile, titanates and BaZrO₃ under 50 K, in r²SCAN+rVV10, PBEsol and the LDA: 6 values are off by a mean 32%, 49% and 31%, or with signs −27%, −49% and −2.7% (mark 20%). That misses.", "1/ε between undoped oxides or their axes, in r²SCAN+rVV10, PBEsol and the LDA: 20 changes are off by 23%, 24% and 26% of their mean size (mark 50%); the sign is right in 20, 20 and 20 of 20 (mark 80%). That passes. Scored again afterwards, with each polar cell's own permittivity: 20 changes are off by 24%, 26% and 26% of their mean size; the sign is right in 20, 19 and 20 of 20.", "1/ε with doping or alloying, in rutile, perovskites and MgO, where Al in rutile has only a sign, in r²SCAN+rVV10, PBEsol and the LDA: 7 changes are off by 132%, 122% and 136% of their mean size (mark 50%); the sign is right in 8, 5 and 7 of 10 (mark 80%). That misses. Scored again afterwards, with each polar cell's own permittivity: 7 changes are off by 62%, 72% and 63% of their mean size; the sign is right in 8, 6 and 7 of 10.", "SrTiO₃'s permittivity between ±1 MV/cm at room temperature, from a fit that is probably extrapolated, and which of two directions in rutile a field lowers more, in r²SCAN+rVV10, PBEsol and the LDA: 1 value is off by 39%, 54% and 17%, or with signs 39%, 54% and 17% (mark 30%); the sign is right in 1, 1 and 1 of 1 (mark 100%). That misses.", "Undoped oxides' soft modes at room temperature, in r²SCAN+rVV10, PBEsol and the LDA: 11 values are off by a mean 17%, 27% and 15%, or with signs −14%, −27% and −9% (mark 15%). That misses.", "Undoped oxides' lattice constants at room temperature, in r²SCAN+rVV10, PBEsol and the LDA: 12 values are off by a mean 0.2%, 0.3% and 1.2%, or with signs −0.2%, −0.3% and −1.2% (mark 0.5%). That passes.", "Undoped oxides' optical permittivity, which for the first method is PBEsol's on its structure, in r²SCAN+rVV10, PBEsol and the LDA: 7 values are off by a mean 15%, 16% and 15%, or with signs 15%, 16% and 15% (mark 10%). That misses.", "Undoped oxides' gaps, mostly optical ones, in HSE06, the dielectric-dependent hybrid, r²SCAN+rVV10, PBEsol and the LDA: 18 values are off by a mean 8%, 6%, 29%, 42% and 40%, or with signs −2.6%, 3.0%, −29%, −42% and −40% (mark 10%); 11 changes are off by 38%, 20%, 38%, 48% and 43% of their mean size (mark 50%); the sign is right in 10, 11, 10, 9 and 10 of 11 (mark 80%). That passes.", "A ferroelectric cell's permittivity is that of one frozen domain. So a dopant or strain that makes it more polar can lower it here, and yet raise it at room temperature, by bringing the Curie point nearer. No such permittivity has a check against measurements.", "A finer k-mesh moved a soft mode's force constant by up to 0.1 eV/Å² in rutile, anatase and SrTiO₃, which is about 3% of a permittivity of 100, and 30% of one of 1,000. Equivalent axes can differ by as much. Four cases were repeated whole on finer meshes, which moved their gaps by under 1%.", "In the first 63 repeats in Quantum ESPRESSO, with other potentials, PBEsol's 1/ε differed by a median 3%. Soft crystals differed more: KTaO₃'s permittivity was about 330 here and 2,500 there, and BaO's 109 and 75.", "A doped cell is one arrangement, and not an average over them. So the arrangement, and the cell's shape, can decide the sign of a change, and of a trend with the share.", "The learned potential slightly favours polar forms. Of the first 135 cells that were searched again from another seed, two ended lower, by 1 and 4 meV per formula unit. "], "doubts": ["Some of these results are doubtful; see the notes after them."], "static_permittivity_along_a_b_c": {"r²SCAN+rVV10": [16.1, 24.5, 17.3], "PBEsol": [15.1, 21.6, 16.6], "LDA": [15.1, 20.7, 16.1]}, "mean_static_permittivity": {"r²SCAN+rVV10": 19.3, "PBEsol": 17.8, "LDA": 17.3}, "principal_static_permittivities": {"r²SCAN+rVV10": [12.6, 16.8, 28.5], "PBEsol": [12.7, 16.2, 24.4], "LDA": [12.4, 15.9, 23.7]}, "optical_permittivity_along_a_b_c": {"PBEsol on the r²SCAN+rVV10 structure": [5.23, 4.98, 5.11], "PBEsol": [5.02, 4.96, 5.08], "LDA": [5.24, 5.08, 5.22]}, "along b (the most polarisable axis in PBEsol)": {"static_permittivity's_numerical_range": {"r²SCAN+rVV10": [23.9, 25.2], "PBEsol": [21.2, 22.0], "LDA": [20.3, 21.0]}, "permittivity_between_fields_of_±1_MV_per_cm": {"r²SCAN+rVV10": 24.5, "PBEsol": 21.5, "LDA": 20.6}, "polarisation_gained_in_each_field_uC_per_cm2": {"r²SCAN+rVV10": [2.08, 2.08], "PBEsol": [1.82, 1.82], "LDA": [1.74, 1.74]}, "energy_stored_in_each_field_J_per_cm3": {"r²SCAN+rVV10": [1.04, 1.04], "PBEsol": [0.9, 0.9], "LDA": [0.87, 0.87]}}, "soft_mode_along_a_b_c_per_cm": {"r²SCAN+rVV10": [490, 91, 134], "PBEsol": [114, 220, 98], "LDA": [494, 226, 92]}, "its_share_of_the_ions'_permittivity": {"r²SCAN+rVV10": [0.15, 0.11, 0.15], "PBEsol": [0.11, 0.29, 0.13], "LDA": [0.11, 0.24, 0.1]}, "the_cell's_lowest_and_highest_optical_vibration_per_cm": {"PBEsol": [55, 808]}, "gap_eV": {"r²SCAN+rVV10": 3.19, "PBEsol": 2.83, "LDA": 2.78, "HSE06": 4.41, "dielectric-dependent hybrid": 4.64}, "dielectric-dependent_hybrid's_share_of_exact_exchange": 0.196, "space_group": {"r²SCAN+rVV10": "P-1", "PBEsol": "P-1", "LDA": "P-1"}, "a_b_c_A": {"r²SCAN+rVV10": [3.893, 3.936, 11.119], "PBEsol": [3.907, 3.898, 11.284], "LDA": [3.864, 3.864, 11.072]}, "angles_deg": {"r²SCAN+rVV10": [78.4, 95.6, 88.3], "PBEsol": [79.4, 95.3, 86.4], "LDA": [78.9, 95.6, 87.4]}, "volume_per_formula_unit_A3": {"r²SCAN+rVV10": 41.47, "PBEsol": 41.91, "LDA": 40.28}, "mean_polar_shift_of_Ti_along_a_b_c_A": {"r²SCAN+rVV10": [0.0, 0.0, 0.0], "PBEsol": [0.0, 0.0, 0.0], "LDA": [0.0, 0.0, 0.0]}, "what_explains_them_in_r²SCAN+rVV10": {"by_element": {"La": {"mean_bond_A": 2.45, "shortest_bond_A": 2.337, "coordination": 5.9, "largest_shift_A": 0.61, "mean_PBEsol_born_charge_along_a_b_c_e": [4.52, 4.38, 4.75]}, "Ti": {"mean_bond_A": 1.897, "shortest_bond_A": 1.742, "coordination": 4.6, "largest_shift_A": 0.79, "mean_PBEsol_born_charge_along_a_b_c_e": [5.13, 4.52, 4.62]}, "O": {"largest_shift_A": 1.07, "mean_PBEsol_born_charge_along_a_b_c_e": [-2.69, -2.32, -2.48]}, "Cl": {"largest_shift_A": 1.31, "mean_PBEsol_born_charge_along_a_b_c_e": [-1.06, -1.73, -1.21]}}, "framework's_bonds": {"ideal": 48, "lost": 6, "new": 2}, "valence_edge": {"over_the_mean_potential_at_the_oxygen_cores_eV": 122.07, "elements'_shares": {"O": 0.9, "Ti": 0.06}}, "conduction_edge": {"over_the_mean_potential_at_the_oxygen_cores_eV": 125.26, "elements'_shares": {"Ti": 0.93, "O": 0.06}}}, "changes": {"from": "anatase TiO₂, stress-free", "1000 over the mean static permittivity": {"r²SCAN+rVV10": 30.8, "PBEsol": 37.0, "LDA": 35.4, "methods_agree_on_the_sign": "yes"}, "the permittivity between fields of ±1 MV/cm along the most polarisable axis": {"r²SCAN+rVV10": -32.8, "PBEsol": -41.1, "LDA": -32.5, "methods_agree_on_the_sign": "yes"}, "the gap, in eV": {"r²SCAN+rVV10": 0.64, "PBEsol": 0.69, "LDA": 0.67, "HSE06": 0.72, "dielectric-dependent hybrid": 1.14, "methods_agree_on_the_sign": "yes"}}, "r²SCAN+rVV10_structure": {"cell_A": [[3.958, 3.979, 0.209], [3.815, -3.848, -0.623], [0.518, -1.074, -11.055]], "fractional_positions": {"La": "0.0948 0.4794 0.5302; 0.1552 0.2706 0.2198", "Ti": "0.5149 0.0608 0.5587; 0.0059 0.9422 0.9814; 0.2441 0.8078 0.7686; 0.7636 0.3438 0.7706; 0.7351 0.6892 0.1913; 0.4864 0.4062 0.9794", "O": "0.9065 0.5115 0.3158; 0.0148 0.5542 0.7431; 0.9635 0.0075 0.8088; 0.2352 0.1958 0.0069; 0.3435 0.2385 0.4342; 0.3556 0.1306 0.6942; 0.8907 0.9881 0.1508; 0.3593 0.7619 0.5992; 0.2865 0.7425 0.9412; 0.5370 0.5690 0.8102; 0.7335 0.3127 0.6084; 0.8944 0.6194 0.0558; 0.7130 0.1810 0.9398; 0.5165 0.4373 0.1416", "Cl": "0.3896 0.7875 0.2925; 0.8604 0.9625 0.4575"}}, "notes_on_the_results": {"doubts": ["From some starts the learned potential relaxed the anatase cell into another structure, which it put about 100 meV per formula unit lower, so that cell is probably only metastable.", "The anatase cell is partly rebuilt, since its framework has 2 bonds that the ideal phase lacks."]}, "run_times": ["a search with the learned potential PET-MAD (24 atoms): 266 s on 16 vCPUs (AMD EPYC).", "a search with the learned potential PET-MAD (24 atoms): 388 s on 32 vCPUs (Intel Xeon).", "PBEsol relaxation in VASP, 5 runs (24 atoms): 268 to 834 s each on 16 vCPUs (AMD EPYC, Intel Xeon).", "PBEsol forces on displaced atoms in VASP, 3 runs (24 atoms): 1,527 to 1,748 s each on 16 vCPUs (AMD EPYC).", "r²SCAN+rVV10 relaxation in VASP, 2 runs (24 atoms): 726 to 1,204 s each on 16 vCPUs (AMD EPYC).", "PBEsol permittivity and Born charges by perturbation theory in VASP, 2 runs (24 atoms): 861 to 1,060 s each on 16 vCPUs (AMD EPYC).", "r²SCAN+rVV10 forces on displaced atoms in VASP, 4 runs (24 atoms): 891 to 1,401 s each on 16 vCPUs (AMD EPYC, Intel Xeon).", "r²SCAN+rVV10 relaxation under constant forces in VASP (24 atoms): 1,175 s on 16 vCPUs (AMD EPYC).", "r²SCAN+rVV10 levels on a fine mesh in VASP (24 atoms): 543 s on 16 vCPUs (AMD EPYC).", "PBEsol relaxation under constant forces in VASP (24 atoms): 189 s on 16 vCPUs (Intel Xeon).", "PBEsol levels on a fine mesh in VASP, 2 runs (24 atoms): 237 to 371 s each on 16 vCPUs (AMD EPYC, Intel Xeon).", "LDA relaxation in VASP (24 atoms): 354 s on 16 vCPUs (AMD EPYC).", "LDA forces on displaced atoms in VASP, 2 runs (24 atoms): 308 to 1,259 s each on 16 vCPUs (AMD EPYC).", "LDA permittivity and Born charges by perturbation theory in VASP (24 atoms): 942 s on 16 vCPUs (AMD EPYC).", "LDA relaxation under constant forces in VASP (24 atoms): 187 s on 16 vCPUs (AMD EPYC).", "LDA levels on a fine mesh in VASP (24 atoms): 309 s on 16 vCPUs (AMD EPYC).", "HSE06 single point in VASP (24 atoms): 529 s on 32 vCPUs (Intel Xeon).", "dielectric-dependent hybrid single point in VASP (24 atoms): 624 s on 32 vCPUs (Intel Xeon).", "a relaxation with the learned potential PET-MAD (24 atoms): 60 s on 8 vCPUs (AMD EPYC)."]}